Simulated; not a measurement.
{"formula": "YRhIn", "space_group": "P-62m", "property": "Bader charges", "method": {"name": "r²SCAN, with Bader's analysis of the density", "program": "our DFT code", "known_error": "In our tests on over 100 crystals, our DFT code's and VASP's mean charges of an element differed by 0.01 e in the median, and by about 0.3 e at most, in perchlorates, where our DFT code's match a calculation with all the electrons."}, "notes": ["Sites are numbered by element in the order of the structure's list, and are given only where an element's atoms differ by 0.05 e or more.", "A Bader charge is not an oxidation state: in a salt it's usually smaller, and in an alloy it also counts how the atoms share the space.", "Our own script averages the atoms' charges, and gives any maximum of the density on a bond between two like atoms of a non-metal or metalloid to those atoms.", "Electrons between the atoms, as in an electride, count as an atom's unless the density has a maximum there.", "The remaining notes are on the crystal's structure and ground state.", "A real form can lie above another if it is made at high pressure or temperature. DFT can also misrank two forms, as r²SCAN puts rutile above anatase, and hcp Co above bcc."], "caution": "The crystal's structure or ground state is in some doubt; see the notes after the results.", "values": {"mean_charges_e": {"Y": 1.66, "Rh": -1.56, "In": -0.11}, "charges_of_unlike_sites_e": {"Rh1": -1.35, "Rh2": -1.66}, "mean_basin_volumes_Å3": {"Y": 15.6, "Rh": 25.5, "In": 22.2}}, "structure": {"cell": {"a": 7.499, "c": 3.902}, "sites": [["Y", "3f", 0.4073, 0, 0], ["Rh", "1a", 0, 0, 0], ["Rh", "2d", "1/3", "2/3", 0.5], ["In", "3g", 0.744, 0, 0.5]], "relaxed_in": "r²SCAN", "starting_structure": "a calculated one from the Materials Project"}, "ground_state": {"method": "r²SCAN", "program": "our DFT code", "energy_above_hull_meV_per_atom": 6, "magnetic_order": "none"}, "notes_on_the_results": {"notes": ["The remaining notes are on the crystal's structure and ground state.", "The crystal lies 6 meV per atom above another structure of this formula, one built by analogy with a form of LuRhIn, in space group Pnma."]}, "run_times": {"this_property": ["Our DFT code, r²SCAN single point with Bader charges (9 atoms, 637 k-points): 18 s on 4 vCPUs (AMD EPYC)."]}}